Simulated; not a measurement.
{"material": "In₀.₃₇₅Al₀.₆₂₅P/Zn₀.₅₆₂₅Mg₀.₄₃₇₅S₀.₇₅Se₀.₂₅ on GaAs₀.₃₁₂₅P₀.₆₈₇₅(110)", "family": "junctions between semiconductors of different families", "design": {"substrate": "GaAs0.3125P0.6875", "face": "110", "first": "In0.375Al0.625P", "second": "Zn0.5625Mg0.4375S0.75Se0.25"}, "junction": "In₀.₃₇₅Al₀.₆₂₅P/Zn₀.₅₆₂₅Mg₀.₄₃₇₅S₀.₇₅Se₀.₂₅ on GaAs₀.₃₁₂₅P₀.₆₈₇₅(110)", "substrate": "GaAs0.3125P0.6875", "face": "110", "method": "VASP. Each layer is strained to the substrate's lattice and relaxed in r²SCAN+rVV10. Its band edges are HSE06's, plus the shift that spin–orbit coupling gives the valence edge in r²SCAN. A superlattice of the two, relaxed in r²SCAN, lines them up. An alloy's conduction edge is the centre of its lowest unfolded valley. Its valence edge comes from the centre of its cell's three top levels, split again by the standard three-band formula, with its parents' calculated splitting under this strain and the cell's own strength of spin–orbit coupling.", "check_against_measurements": {"summary": "Against 14 measured junctions between families, the barrier for holes missed by 0.38 eV on average and by up to 0.75. Ten have germanium or its tin alloy as one side, six of them from one laboratory, and all ten steps came out too large in size. Only two join a III–V to a II–VI, and both came out about 0.2 eV too small. The other two, with silicon and copper chloride, came out 0.6 eV too small, and silicon-rich layers were left out of these rules after that was seen. Ten were measured on (001), where the offset depends on the interface's make-up, and all were calculated on (110). Barriers for electrons missed by 0.34 on average, their changes were no better than predicting none, and the gaps weren't scored.", "properties": {"barrier for holes": {"bar": "missed, with values 0.38 eV off on average against a bar of 0.34, though its error in a change is 0.17 where predicting no change has 0.49", "least_change_taken_as_resolved": "0.65 eV"}}, "failed": {"barrier for electrons": "an error in a change of 0.34 eV, against a bar of 0.17 and 0.33 for predicting no change"}}, "limits": "The atoms are at rest and the interfaces abrupt. Each layer is taken as coherent and uniform, whether or not it could be grown so. This method's gaps are mostly too small, by up to about 0.3 eV in cubic III–V compounds, 0.5 in cubic II–VI ones and 0.9 in ZnO, so it can close a narrow gap that is really open. Real interfaces between families mix and dope each other, which is left out. Against the centre of the top levels in cells of 256 atoms, in r²SCAN without spin–orbit coupling, an alloy's valence edge was mostly within 0.04 eV, but up to 0.12 too low in alloys of very unlike anions, whose highest, partly localised level lay up to 0.18 above it. The small cell also mixes the valleys, so the conduction edge can lie 0.3 eV above the cell's lowest level, and is then uncertain by about 0.1.", "definition": "A barrier is the step in energy that a carrier meets in passing from the first layer into the second, as the mean of the superlattice's two interfaces. For electrons it is the second layer's conduction edge less the first's, and for holes the first layer's valence edge less the second's.", "barriers_eV": {"HSE06": {"electrons": 0.37, "holes": 1.159}, "HSE06 with spin–orbit coupling": {"electrons": 0.37, "holes": 1.117}}, "alignment_as_calculated": "of type I, with both carriers in the first layer, though its smaller barrier is near enough to zero for the method's error to change the type", "first_layer": {"material": "In0.375Al0.625P", "cell": "one special quasirandom structure of 32 atoms", "unstrained_a_by_Vegards_law_A": 5.622, "mean_strain_in_plane_percent": -2.12, "strain_along_growth_axis_percent": 1.27, "mean_tensile_stress_in_plane_GPa": -3.5, "mean_bond_lengths_A": {"Al–P": 2.359, "In–P": 2.505}, "band_gap_eV": {"HSE06": 1.917, "HSE06 with spin–orbit coupling": 1.909}, "HSE06_valleys_above_conduction_edge_eV": {"X": [0.22, 0.22, 0.0], "Δ": [0.36, 0.36, 0.13], "L": [1.17, 1.17, 0.85, 0.86], "Γ": [1.04]}, "splitting_of_top_two_valence_bands_from_its_parents_under_this_strain_eV": 0.084, "small_cells_own_highest_level_above_the_valence_edge_eV": 0.008, "structure_before_relaxing": {"cell_A": [[7.782, 0.0, 0.0], [0.0, 11.006, 0.0], [0.0, 0.0, 8.053]], "symbols": ["In", "P", "In", "P", "Al", "P", "In", "P", "In", "P", "Al", "P", "In", "P", "Al", "P", "Al", "P", "Al", "P", "Al", "P", "Al", "P", "In", "P", "Al", "P", "Al", "P", "Al", "P"], "positions_A": [[0.0, 0.0, 1.007], [0.0, 1.376, 3.02], [1.946, 2.752, 3.02], [1.946, 4.127, 1.007], [0.0, 0.0, 5.033], [0.0, 1.376, 7.047], [1.946, 2.752, 7.047], [1.946, 4.127, 5.033], [0.0, 5.503, 1.007], [0.0, 6.879, 3.02], [1.946, 8.254, 3.02], [1.946, 9.63, 1.007], [0.0, 5.503, 5.033], [0.0, 6.879, 7.047], [1.946, 8.254, 7.047], [1.946, 9.63, 5.033], [3.891, 0.0, 1.007], [3.891, 1.376, 3.02], [5.837, 2.752, 3.02], [5.837, 4.127, 1.007], [3.891, 0.0, 5.033], [3.891, 1.376, 7.047], [5.837, 2.752, 7.047], [5.837, 4.127, 5.033], [3.891, 5.503, 1.007], [3.891, 6.879, 3.02], [5.837, 8.254, 3.02], [5.837, 9.63, 1.007], [3.891, 5.503, 5.033], [3.891, 6.879, 7.047], [5.837, 8.254, 7.047], [5.837, 9.63, 5.033]]}, "structure_after_relaxing": {"cell_A": [[7.782, 0.0, 0.0], [0.0, 11.006, 0.0], [0.0, 0.0, 8.052]], "symbols": ["In", "P", "In", "P", "Al", "P", "In", "P", "In", "P", "Al", "P", "In", "P", "Al", "P", "Al", "P", "Al", "P", "Al", "P", "Al", "P", "In", "P", "Al", "P", "Al", "P", "Al", "P"], "positions_A": [[-0.029, -0.031, 1.006], [-0.095, 1.332, 3.132], [1.982, 2.713, 3.056], [1.943, 4.115, 1.006], [-0.027, -0.037, 5.032], [-0.095, 1.332, 6.933], [1.982, 2.714, 7.009], [2.043, 4.231, 5.032], [-0.052, 5.576, 1.006], [-0.007, 7.071, 3.018], [1.982, 8.323, 3.049], [2.051, 9.551, 1.006], [-0.051, 5.577, 5.032], [-0.007, 7.071, 7.046], [1.982, 8.323, 7.015], [1.949, 9.661, 5.032], [3.918, -0.043, 1.006], [3.991, 1.219, 3.019], [5.802, 2.709, 3.048], [5.832, 3.93, 1.006], [3.921, -0.038, 5.032], [3.991, 1.219, 7.045], [5.802, 2.709, 7.016], [5.723, 4.043, 5.032], [3.937, 5.582, 1.006], [3.906, 6.954, 3.132], [5.807, 8.32, 3.049], [5.726, 9.503, 1.006], [3.93, 5.564, 5.032], [3.906, 6.954, 6.933], [5.807, 8.32, 7.015], [5.837, 9.614, 5.032]]}}, "second_layer": {"material": "Zn0.5625Mg0.4375S0.75Se0.25", "cell": "one special quasirandom structure of 32 atoms", "unstrained_a_by_Vegards_law_A": 5.562, "mean_strain_in_plane_percent": -1.06, "strain_along_growth_axis_percent": 1.03, "mean_tensile_stress_in_plane_GPa": -1.1, "mean_bond_lengths_A": {"Mg–S": 2.428, "Mg–Se": 2.52, "Zn–S": 2.34, "Zn–Se": 2.435}, "band_gap_eV": {"HSE06": 3.446, "HSE06 with spin–orbit coupling": 3.396}, "HSE06_valleys_above_conduction_edge_eV": {"Γ": [0.0], "X": [0.76, 0.77, 0.67], "Δ": [0.93, 0.94, 0.86], "L": [1.45, 1.44, 1.26, 1.28]}, "splitting_of_top_two_valence_bands_from_its_parents_under_this_strain_eV": 0.063, "small_cells_own_highest_level_above_the_valence_edge_eV": 0.039, "structure_before_relaxing": {"cell_A": [[7.782, 0.0, 0.0], [0.0, 11.006, 0.0], [0.0, 0.0, 7.916]], "symbols": ["Zn", "S", "Zn", "S", "Mg", "Se", "Mg", "Se", "Zn", "S", "Mg", "S", "Zn", "S", "Mg", "S", "Mg", "S", "Zn", "S", "Mg", "S", "Zn", "Se", "Zn", "S", "Zn", "S", "Mg", "S", "Zn", "Se"], "positions_A": [[0.0, 0.0, 0.99], [0.0, 1.376, 2.969], [1.946, 2.752, 2.969], [1.946, 4.127, 0.99], [0.0, 0.0, 4.948], [0.0, 1.376, 6.927], [1.946, 2.752, 6.927], [1.946, 4.127, 4.948], [0.0, 5.503, 0.99], [0.0, 6.879, 2.969], [1.946, 8.254, 2.969], [1.946, 9.63, 0.99], [0.0, 5.503, 4.948], [0.0, 6.879, 6.927], [1.946, 8.254, 6.927], [1.946, 9.63, 4.948], [3.891, 0.0, 0.99], [3.891, 1.376, 2.969], [5.837, 2.752, 2.969], [5.837, 4.127, 0.99], [3.891, 0.0, 4.948], [3.891, 1.376, 6.927], [5.837, 2.752, 6.927], [5.837, 4.127, 4.948], [3.891, 5.503, 0.99], [3.891, 6.879, 2.969], [5.837, 8.254, 2.969], [5.837, 9.63, 0.99], [3.891, 5.503, 4.948], [3.891, 6.879, 6.927], [5.837, 8.254, 6.927], [5.837, 9.63, 4.948]]}, "structure_after_relaxing": {"cell_A": [[7.782, 0.0, 0.0], [0.0, 11.006, 0.0], [0.0, 0.0, 7.947]], "symbols": ["Zn", "S", "Zn", "S", "Mg", "Se", "Mg", "Se", "Zn", "S", "Mg", "S", "Zn", "S", "Mg", "S", "Mg", "S", "Zn", "S", "Mg", "S", "Zn", "Se", "Zn", "S", "Zn", "S", "Mg", "S", "Zn", "Se"], "positions_A": [[-0.02, -0.042, 1.063], [0.007, 1.42, 2.884], [1.939, 2.779, 2.885], [1.948, 4.221, 1.056], [0.027, 0.01, 4.879], [-0.054, 1.344, 7.027], [1.978, 2.818, 7.036], [1.915, 4.159, 4.897], [-0.034, 5.476, 1.01], [-0.051, 6.805, 2.951], [1.92, 8.241, 2.95], [1.902, 9.668, 1.008], [-0.044, 5.583, 4.963], [-0.037, 6.79, 6.993], [1.919, 8.255, 6.989], [1.964, 9.588, 4.959], [3.922, 0.002, 1.013], [3.89, 1.466, 2.95], [5.851, 2.749, 2.892], [5.822, 4.136, 1.003], [3.871, 0.069, 4.954], [3.93, 1.403, 6.986], [5.788, 2.789, 7.042], [5.867, 4.061, 4.959], [3.911, 5.497, 1.007], [3.932, 6.89, 2.866], [5.858, 8.171, 2.886], [5.897, 9.559, 1.014], [3.935, 5.66, 4.945], [3.934, 6.874, 7.06], [5.874, 8.176, 7.063], [5.827, 9.468, 4.962]]}}, "superlattice_before_relaxing": {"cell_A": [[7.782, 0.0, 0.0], [0.0, 11.006, 0.0], [0.0, 0.0, 31.997]], "symbols": ["In", "P", "In", "P", "Al", "P", "In", "P", "In", "P", "Al", "P", "In", "P", "Al", "P", "Al", "P", "Al", "P", "Al", "P", "Al", "P", "In", "P", "Al", "P", "Al", "P", "Al", "P", "In", "P", "In", "P", "Al", "P", "In", "P", "In", "P", "Al", "P", "In", "P", "Al", "P", "Al", "P", "Al", "P", "Al", "P", "Al", "P", "In", "P", "Al", "P", "Al", "P", "Al", "P", "Zn", "S", "Zn", "S", "Mg", "Se", "Mg", "Se", "Zn", "S", "Mg", "S", "Zn", "S", "Mg", "S", "Mg", "S", "Zn", "S", "Mg", "S", "Zn", "Se", "Zn", "S", "Zn", "S", "Mg", "S", "Zn", "Se", "Zn", "S", "Zn", "S", "Mg", "Se", "Mg", "Se", "Zn", "S", "Mg", "S", "Zn", "S", "Mg", "S", "Mg", "S", "Zn", "S", "Mg", "S", "Zn", "Se", "Zn", "S", "Zn", "S", "Mg", "S", "Zn", "Se"], "positions_A": [[7.754, 10.975, 1.006], [7.687, 1.332, 3.132], [1.982, 2.713, 3.056], [1.943, 4.115, 1.006], [7.756, 10.969, 5.032], [7.687, 1.332, 6.933], [1.982, 2.714, 7.009], [2.043, 4.231, 5.032], [7.731, 5.576, 1.006], [7.776, 7.071, 3.018], [1.982, 8.323, 3.049], [2.051, 9.551, 1.006], [7.731, 5.577, 5.032], [7.776, 7.071, 7.046], [1.982, 8.323, 7.015], [1.949, 9.661, 5.032], [3.918, 10.963, 1.006], [3.991, 1.219, 3.019], [5.802, 2.709, 3.048], [5.832, 3.93, 1.006], [3.921, 10.968, 5.032], [3.991, 1.219, 7.045], [5.802, 2.709, 7.016], [5.723, 4.043, 5.032], [3.937, 5.582, 1.006], [3.906, 6.954, 3.132], [5.807, 8.32, 3.049], [5.726, 9.503, 1.006], [3.93, 5.564, 5.032], [3.906, 6.954, 6.933], [5.807, 8.32, 7.015], [5.837, 9.614, 5.032], [7.754, 10.975, 9.058], [7.687, 1.332, 11.183], [1.982, 2.713, 11.107], [1.943, 4.115, 9.058], [7.756, 10.969, 13.084], [7.687, 1.332, 14.985], [1.982, 2.714, 15.06], [2.043, 4.231, 13.084], [7.731, 5.576, 9.058], [7.776, 7.071, 11.07], [1.982, 8.323, 11.101], [2.051, 9.551, 9.058], [7.731, 5.577, 13.084], [7.776, 7.071, 15.098], [1.982, 8.323, 15.067], [1.949, 9.661, 13.084], [3.918, 10.963, 9.058], [3.991, 1.219, 11.071], [5.802, 2.709, 11.1], [5.832, 3.93, 9.058], [3.921, 10.968, 13.084], [3.991, 1.219, 15.097], [5.802, 2.709, 15.068], [5.723, 4.043, 13.084], [3.937, 5.582, 9.058], [3.906, 6.954, 11.183], [5.807, 8.32, 11.101], [5.726, 9.503, 9.058], [3.93, 5.564, 13.084], [3.906, 6.954, 14.985], [5.807, 8.32, 15.067], [5.837, 9.614, 13.084], [7.762, 10.964, 17.167], [0.007, 1.42, 18.988], [1.939, 2.779, 18.988], [1.948, 4.221, 17.16], [0.027, 0.01, 20.983], [7.728, 1.344, 23.13], [1.978, 2.818, 23.14], [1.915, 4.159, 21.001], [7.748, 5.476, 17.113], [7.731, 6.805, 19.055], [1.92, 8.241, 19.053], [1.902, 9.668, 17.112], [7.739, 5.583, 21.067], [7.746, 6.79, 23.096], [1.919, 8.255, 23.092], [1.964, 9.588, 21.063], [3.922, 0.002, 17.117], [3.89, 1.466, 19.054], [5.851, 2.749, 18.996], [5.822, 4.136, 17.107], [3.871, 0.069, 21.057], [3.93, 1.403, 23.089], [5.788, 2.789, 23.145], [5.867, 4.061, 21.062], [3.911, 5.497, 17.11], [3.932, 6.89, 18.969], [5.858, 8.171, 18.989], [5.897, 9.559, 17.117], [3.935, 5.66, 21.048], [3.934, 6.874, 23.163], [5.874, 8.176, 23.166], [5.827, 9.468, 21.065], [7.762, 10.964, 25.114], [0.007, 1.42, 26.935], [1.939, 2.779, 26.935], [1.948, 4.221, 25.107], [0.027, 0.01, 28.93], [7.728, 1.344, 31.077], [1.978, 2.818, 31.087], [1.915, 4.159, 28.948], [7.748, 5.476, 25.06], [7.731, 6.805, 27.002], [1.92, 8.241, 27.0], [1.902, 9.668, 25.059], [7.739, 5.583, 29.014], [7.746, 6.79, 31.043], [1.919, 8.255, 31.039], [1.964, 9.588, 29.01], [3.922, 0.002, 25.064], [3.89, 1.466, 27.001], [5.851, 2.749, 26.943], [5.822, 4.136, 25.054], [3.871, 0.069, 29.004], [3.93, 1.403, 31.036], [5.788, 2.789, 31.092], [5.867, 4.061, 29.009], [3.911, 5.497, 25.057], [3.932, 6.89, 26.916], [5.858, 8.171, 26.936], [5.897, 9.559, 25.064], [3.935, 5.66, 28.995], [3.934, 6.874, 31.11], [5.874, 8.176, 31.113], [5.827, 9.468, 29.012]]}, "superlattice_after_relaxing": {"cell_A": [[7.782, 0.0, 0.0], [0.0, 11.006, 0.0], [0.0, 0.0, 31.997]], "symbols": ["In", "P", "In", "P", "Al", "P", "In", "P", "In", "P", "Al", "P", "In", "P", "Al", "P", "Al", "P", "Al", "P", "Al", "P", "Al", "P", "In", "P", "Al", "P", "Al", "P", "Al", "P", "In", "P", "In", "P", "Al", "P", "In", "P", "In", "P", "Al", "P", "In", "P", "Al", "P", "Al", "P", "Al", "P", "Al", "P", "Al", "P", "In", "P", "Al", "P", "Al", "P", "Al", "P", "Zn", "S", "Zn", "S", "Mg", "Se", "Mg", "Se", "Zn", "S", "Mg", "S", "Zn", "S", "Mg", "S", "Mg", "S", "Zn", "S", "Mg", "S", "Zn", "Se", "Zn", "S", "Zn", "S", "Mg", "S", "Zn", "Se", "Zn", "S", "Zn", "S", "Mg", "Se", "Mg", "Se", "Zn", "S", "Mg", "S", "Zn", "S", "Mg", "S", "Mg", "S", "Zn", "S", "Mg", "S", "Zn", "Se", "Zn", "S", "Zn", "S", "Mg", "S", "Zn", "Se"], "positions_A": [[7.777, 10.928, 1.219], [7.704, 1.429, 3.225], [2.004, 2.809, 3.054], [1.961, 4.124, 0.937], [7.767, 11.047, 5.114], [7.696, 1.407, 7.011], [1.992, 2.789, 7.056], [2.055, 4.296, 5.065], [7.759, 5.564, 1.065], [7.793, 7.142, 3.021], [1.997, 8.407, 3.142], [2.08, 9.583, 1.118], [7.744, 5.649, 5.054], [7.786, 7.13, 7.086], [1.988, 8.389, 7.087], [1.955, 9.733, 5.12], [3.933, 10.977, 1.107], [4.008, 1.291, 3.075], [5.81, 2.788, 3.144], [5.83, 3.996, 1.118], [3.932, 11.034, 5.083], [4.002, 1.293, 7.086], [5.813, 2.781, 7.085], [5.733, 4.122, 5.116], [3.918, 5.585, 1.166], [3.914, 7.035, 3.219], [5.818, 8.393, 3.093], [5.738, 9.518, 1.03], [3.936, 5.634, 5.111], [3.915, 7.026, 7.008], [5.821, 8.387, 7.073], [5.853, 9.68, 5.086], [7.763, 11.047, 9.131], [7.694, 1.396, 11.26], [1.995, 2.78, 11.179], [1.952, 4.178, 9.12], [7.752, 11.038, 13.166], [7.669, 1.37, 15.092], [1.961, 2.749, 15.064], [2.045, 4.328, 13.144], [7.74, 5.643, 9.112], [7.783, 7.152, 11.119], [1.988, 8.401, 11.153], [2.06, 9.625, 9.116], [7.735, 5.675, 13.144], [7.782, 7.008, 15.267], [1.946, 8.305, 15.068], [1.948, 9.716, 13.144], [3.928, 11.032, 9.09], [4.0, 1.274, 11.099], [5.808, 2.771, 11.148], [5.839, 4.001, 9.118], [3.931, 11.035, 13.115], [4.006, 1.346, 15.047], [5.816, 2.789, 15.032], [5.736, 4.146, 13.095], [3.943, 5.652, 9.133], [3.91, 7.033, 11.251], [5.813, 8.396, 11.165], [5.737, 9.573, 9.115], [3.936, 5.665, 13.17], [3.9, 6.969, 15.134], [5.842, 8.299, 15.131], [5.844, 9.653, 13.177], [7.754, 11.021, 16.961], [0.005, 1.346, 18.9], [1.925, 2.714, 18.952], [1.94, 4.186, 17.153], [0.019, -0.046, 20.901], [7.729, 1.273, 23.056], [1.978, 2.75, 23.09], [1.906, 4.092, 20.962], [7.755, 5.509, 17.055], [7.712, 6.739, 19.064], [1.901, 8.153, 18.964], [1.883, 9.604, 16.986], [7.726, 5.509, 21.051], [7.725, 6.736, 23.052], [1.903, 8.194, 23.012], [1.953, 9.526, 20.965], [3.909, -0.043, 17.08], [3.873, 1.404, 19.017], [5.845, 2.674, 18.897], [5.824, 4.079, 16.981], [3.854, 0.019, 21.023], [3.92, 1.329, 23.06], [5.783, 2.713, 23.079], [5.857, 3.979, 20.98], [3.895, 5.52, 16.968], [3.922, 6.816, 18.922], [5.842, 8.099, 18.957], [5.893, 9.539, 17.092], [3.929, 5.581, 20.999], [3.912, 6.809, 23.097], [5.846, 8.116, 23.102], [5.81, 9.426, 21.009], [7.759, 10.883, 25.038], [-0.005, 1.358, 26.847], [1.928, 2.706, 26.857], [1.935, 4.159, 25.039], [0.025, -0.051, 28.827], [7.744, 1.288, 30.97], [2.033, 2.697, 30.97], [1.913, 4.072, 28.867], [7.73, 5.41, 25.003], [7.712, 6.725, 26.948], [1.906, 8.154, 26.946], [1.898, 9.583, 24.997], [7.72, 5.479, 28.942], [7.721, 6.854, 30.86], [1.939, 8.26, 30.993], [1.963, 9.547, 28.93], [3.917, -0.076, 25.033], [3.874, 1.391, 26.975], [5.834, 2.679, 26.895], [5.805, 4.064, 24.994], [3.871, 0.009, 28.991], [3.959, 1.219, 31.142], [5.791, 2.727, 31.172], [5.851, 3.937, 29.01], [3.897, 5.436, 24.995], [3.921, 6.81, 26.868], [5.84, 8.101, 26.879], [5.886, 9.487, 25.004], [3.941, 5.554, 28.929], [3.939, 6.872, 30.966], [5.835, 8.241, 31.071], [5.82, 9.443, 28.915]]}, "run_times": ["r²SCAN+rVV10 relaxation of a strained layer in VASP, 2 runs (32 atoms): 1,020 to 1,217 s each on 16 vCPUs (AMD EPYC, Intel Xeon).", "r²SCAN and HSE06 levels of a strained layer in VASP, 2 runs (32 atoms): 666 to 1,588 s each on 16 vCPUs (AMD EPYC).", "r²SCAN levels of a strained layer, without and with spin–orbit coupling, in VASP, 2 runs (32 atoms): 371 to 1,211 s each on 16 vCPUs (Intel Xeon).", "r²SCAN relaxation of the superlattice in VASP (128 atoms): 3,959 s on 60 vCPUs (AMD EPYC)."]}